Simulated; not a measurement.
{"formula": "TlYGa2I6", "space_group": "R3", "property": "relaxed structure and formation energy", "method": {"name": "r²SCAN+rVV10", "program": "our DFT code"}, "notes": ["The values with spin–orbit coupling rest on a further run, with no atom moved. All the others leave it out. In our tests on six compounds, our DFT code and VASP differed by 0.01 eV per atom on average in the coupling's effect on the formation energy.", "The hull is built from a list of measured and predicted phases of these elements, in the same method. Most of those were relaxed by a learned potential and then loosely by DFT, which in a few left the potential's cell as it was.", "In our tests the cohesive energies of 22 transition metals missed by 0.4 eV per atom on average, and a compound carries its elements' errors in proportion.", "Without spin–orbit coupling, which lowers free atoms of Tl, Pb, Bi and Po, the cohesive energy is too high.", "A label such as Ga1 counts that element's sites, in the structure's order.", "Our list of phases has no other structure of this formula, so none was compared.", "The gap of a halide in r²SCAN+rVV10 is typically 25 to 35% too narrow, by our tests.", "With spin–orbit coupling a gap in r²SCAN+rVV10 is usually too narrow, so it needn't be nearer the real one than the gap without."], "values": {"formation_energy_eV_per_atom": -0.869, "energy_above_hull_meV_per_atom": 103, "cohesive_energy_eV_per_atom": 3.02, "band_gap_eV": 2.08, "gap_is_direct": false, "least_direct_gap_eV": 2.34, "density_g_per_cm3": 4.82, "volume_Å3_per_atom": 41.1, "magnetic_order": "none", "formation_energy_with_spin_orbit_eV_per_atom": -0.839, "band_gap_with_spin_orbit_eV": 1.93, "least_direct_gap_with_spin_orbit_eV": 2.23, "dimensions_of_bonding": 3, "is_polar": true, "nearest_neighbours_Å": {"Y–I": 3.01, "Ga–I": 3.16, "Tl–I": 3.42}, "neighbours": {"Tl": "6 I (3 at 3.42 and 3 at 3.53 Å) [TlI₆ octahedron, angles 85 to 98°]", "Y": "6 I (3 at 3.01 and 3 at 3.06 Å) [YI₆ octahedron, angles 87 to 93°]", "Ga1": "6 I (3 at 3.22 and 3 at 3.27 Å) [GaI₆ octahedron, angles 80 to 96°]", "Ga2": "6 I (3 at 3.16 and 3 at 3.28 Å) [GaI₆ octahedron, angles 81 to 93°]", "I1": "1 Y at 3.01 Å, 2 Ga at 3.22 and 3.28 Å and 1 Tl at 3.53 Å", "I2": "1 Y at 3.06 Å, 2 Ga at 3.16 and 3.27 Å and 1 Tl at 3.42 Å"}, "shortest_distances_of_other_pairs_Å": {"Tl–Ga": 3.99}, "lowest_mixture_of_other_formulas": [{"formula": "TlGaI3", "space_group": "P2_1/c", "share_of_atoms": 0.5, "formation_energy_eV_per_atom": -0.645, "structure_is_from": "Alexandria"}, {"formula": "YI3", "space_group": "R-3", "share_of_atoms": 0.4, "formation_energy_eV_per_atom": -1.624, "structure_is_from": "the Materials Project"}, {"formula": "Ga", "share_of_atoms": 0.1}], "energy_above_that_mixture_meV_per_atom": 103}, "structure": {"cell": {"a": 8.009, "c": 22.197}, "sites": [["Tl", "3a", 0, 0, 0], ["Y", "3a", 0, 0, 0.4927], ["Ga", "3a", 0, 0, 0.3094], ["Ga", "3a", 0, 0, 0.8201], ["I", "9b", 0.0003, 0.3139, 0.5673], ["I", "9b", 0.03, 0.7138, 0.4086]], "relaxed_in": "r²SCAN+rVV10", "before_relaxation": {"source": "a calculated one from the Alexandria database", "space_group": "R3", "cell": {"a": 8.236, "c": 22.492}, "sites": [["Tl", "3a", 0, 0, 0], ["Y", "3a", 0, 0, 0.491], ["Ga", "3a", 0, 0, 0.3058], ["Ga", "3a", 0, 0, 0.8138], ["I", "9b", 0.0134, 0.3173, 0.5631], ["I", "9b", 0.0242, 0.7212, 0.4054]]}}, "notes_on_the_results": {"notes": ["DFT reaches this structure both by itself and after a learned potential has taken the relaxation's first steps. No distortion of lower symmetry was looked for, except any that an order of spins or orbitals brings, so the crystal may be unstable against one.", "Through its 6 I, Tl shares a face with 1 Ga, edges with 3 Ga, and corners with 6 Y and 3 Ga. Through its 6 I, Y shares a face with 1 Ga, edges with 3 Ga, and corners with 6 Tl and 3 Ga. Through its 6 I, Ga1 shares a face with 1 Y, edges with 3 Tl, and corners with 3 Y and 6 Ga (Ga–I–Ga 125 to 142°). Through its 6 I, Ga2 shares a face with 1 Tl, edges with 3 Y, and corners with 3 Tl and 6 Ga (Ga–I–Ga 125 to 142°).", "The formation energy is relative to hcp Tl, hcp Y (ferromagnetic in r²SCAN+rVV10, unlike the real metal; the moments lower that metal by about 40 meV per Y atom), α-Ga and solid I₂.", "No moments survive from a start with parallel spins.", "The band gap is indirect, from Γ to the zone-boundary point k = (0.5, 0, 0.5). The least direct gap lies at a point near k = (0, 0, 0.2). Here k is in the reciprocal axes of the conventional cell."], "on_the_method": {"known_error": "On compounds with a large volume per atom in our tests, it missed measured formation enthalpies by 0.06 eV per atom and volumes by 1.7% on average. Its competing phases and elements may have used any of our builds. Put on one zero, their energies agreed within 0.13 meV per atom in nine of ten, but about one magnetic run in fifty ended in another state."}}, "run_times": {"relaxation_and_ground_state": ["The learned potential PET-MAD, first guess at the structure, which DFT may not use (10 atoms): 11 s on 4 vCPUs (Intel Xeon).", "Our DFT code, r²SCAN+rVV10 single point, 3 runs (10 atoms): from 11 s (16 k-points) to 25 s (25 k-points, spin-polarised) on 4 vCPUs (Intel Xeon), summing to 61 s.", "Our DFT code, r²SCAN+rVV10 relaxation, 2 runs (10 atoms): 26 s (16 k-points, 6 steps) and 39 s (25 k-points, 8 steps) on 4 vCPUs (Intel Xeon).", "Our DFT code, r²SCAN+rVV10 relaxation (10 atoms, 100 k-points, 2 steps): 5 s on 16 vCPUs (AMD EPYC).", "Our DFT code, r²SCAN+rVV10 single point with band energies (10 atoms, 25 k-points, bands at 44 k-points): 14 s on 16 vCPUs (Intel Xeon).", "Our DFT code, r²SCAN+rVV10 single point with band energies, 2 runs (10 atoms, 25 k-points): 19 s (bands at 22 k-points) and 24 s (bands at 25 k-points) on 4 vCPUs.", "Our DFT code, r²SCAN+rVV10+SOC single point with band energies, 2 runs (10 atoms, 16 k-points): 7 s (bands at 11 k-points) and 15 s (with a search for the band edges over many further k-points) on 16 vCPUs.", "Together these used 23 vCPU-minutes."]}}